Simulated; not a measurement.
{"formula": "YMnGe3", "space_group": "P6_3/mmc", "property": "magnetic ground state among collinear orders", "method": {"name": "r²SCAN", "program": "dft", "known_error": "On metals of V to Ni other than oxides and halides in our tests, it told rightly whether a magnet has a net moment or is an antiferromagnet in 82 of 96, made strong magnets' net moments 14% too large on average, and gave moments to 13 of 22 that have no magnetic order. Its competing phases and elements may have used any of our builds. Put on one zero, their energies agreed within 0.13 meV per atom in nine of ten, but about one magnetic run in fifty ended in another state."}, "notes": ["The moments are spins alone, and a site's is that within a sphere whose radius is about 0.4 of its atom's shortest bond.", "The polarisation is averaged over about 0.1 eV.", "Moments that are too large can reverse the polarisation's sign, as they do in iron.", "In our tests r²SCAN made most magnetic metals' net moments too large, a few by over half. A weak moment can be several times too large, and even a large one may not be real."], "caution": "Some of these results are doubtful; see the notes after them.", "values": {"magnetic_order": "ferromagnetic", "kind_of_order_is_decided_in_this_method": true, "net_moment_μB_per_formula_unit": 3.01, "magnetisation_T": 0.38, "site_moments_μB": {"Mn": 3.22, "Ge": -0.04}, "spin_polarisation_at_fermi_level_percent": 41, "list_of_orders": [{"order": "parallel spins", "energy_meV_per_magnetic_atom": 0}, {"order": "spins opposed in none of the Mn–Mn pairs at 2.89 Å and 1/3 at 6.11 Å", "energy_meV_per_magnetic_atom": 38}, {"order": "spins opposed in none of the Mn–Mn pairs at 2.89 Å and 2/3 at 6.11 Å", "energy_meV_per_magnetic_atom": 73}, {"order": "spins opposed in all of the Mn–Mn pairs at 2.89 Å and 2/3 at 6.11 Å", "energy_meV_per_magnetic_atom": 74}]}, "structure": {"cell": {"a": 6.108, "c": 5.788}, "sites": [["Y", "2c", "1/3", "2/3", 0.25], ["Mn", "2a", 0, 0, 0], ["Ge", "6h", 0.8047, 0.6094, 0.25]], "relaxed_in": "r²SCAN", "starting_structure": "a calculated one from the Alexandria database"}, "ground_state": {"method": "r²SCAN", "program": "dft", "energy_above_hull_meV_per_atom": 116}, "notes_on_the_results": {"notes": ["By their coarse meshes of k-points, the list's energies can be several meV off.", "This is the lowest state found from seven collinear starts. The list's distances and energies, per Mn, are from rougher runs with fewer k-points, on the structure relaxed from parallel spins. With the two compared states relaxed and with the full k-points, the best other state of short period (spins opposed in none of the pairs at 2.89 Å and 2/3 at 6.11 Å) lies 52 meV per Mn higher. An order that turns over less often, as with two layers up and two down, or unevenly, as with one spin in four, lies closer to parallel spins, at +34 meV per Mn with the full k-points, but isn't counted as the best other state. The list leaves out further states, from +74 up.", "The best other state, which lay at +73 meV per Mn in the rougher runs, has relaxed into a structure that differs from the ground state's by a strain of up to 1.4% and shifts of up to 0.15 Å. A start with parallel spins that is relaxed from there reaches no clearly lower form."]}}